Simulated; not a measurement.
{"formula": "MoN", "space_group": "P6_3/mmc", "property": "a calculation that gave no result", "of": {"calculation": "a search for hops in a learned potential", "settings": {"ion": "N", "by": "interstitial"}}, "method": {"name": "a search for hops in a learned potential, for the crystal as relaxed in r²SCAN", "program": "UPET 0.3.1, and the DFT code"}, "notes": ["The remaining notes are on the crystal's structure and ground state.", "A measured crystal that otherwise matches it is reported with a distortion to a lower symmetry, which the calculated one lacks."], "caution": "Some of these results are doubtful; see the notes after them.", "structure": {"cell": {"a": 2.847, "c": 5.673}, "sites": [["Mo", "2a", 0, 0, 0], ["N", "2c", "1/3", "2/3", 0.25]], "relaxed_in": "r²SCAN", "starting_structure": "a calculated one from the Materials Project"}, "ground_state": {"method": "r²SCAN", "program": "dft", "energy_above_hull_meV_per_atom": 60, "magnetic_order": "none"}, "notes_on_the_results": {"notes": ["No barrier is given for interstitial N, since the search in the learned potential failed to reach the saddle of a hop that may decide the barrier, and a second search, in PET-OMat, gave no sound path either. So DFT had no sound path to calculate. The search ran in the learned potential PET-MAD, in a supercell of 72 atoms that repeats every 8.5 Å, with the crystal's lattice held. The interstitial and its saddles were then relaxed again in a cell of 216 atoms (14.2 Å), whose energies are given. The interstitial can rest in several forms. Form A is at (0.33, 0.67, 0.13), with 3 Mo at 2.00 Å and 1 N at 1.34 Å. Form B, which is 2.10 eV higher, is at (0.07, 0.54, 0.25), with 4 Mo at 2.04 to 2.12 Å and 1 N at 1.30 Å. Energies are counted from the interstitial's lowest form. The interstitial's lowest hops are one from form B to form B, of 0.67 Å in the ab plane, with its saddle at 2.32 eV; one from form A to form B, of 3.43 Å, at 3.82 eV (3.23 in the smaller cell); one from form A to form A, in which 2 atoms move together, by 2.93 and 2.72 Å, at 3.85 eV; one from form A to form B, of 2.72 Å, at 3.85 eV; one from form A to form A, of 2.72 Å, at 3.86 eV (3.27 in the smaller cell). Of 40 candidate hops, 8 were followed to a saddle. As the potential relaxes them, without DFT, the hops that it followed to a saddle cross the crystal in the ab plane at 3.82 eV, which is at best an upper limit. That figure doesn't count as a value. Halfway along, and roughly relaxed by the potential in the smaller cell, one hop whose saddle wasn't reached lies at 1.52 eV. The search broke down there, so that is no result. Its band had its highest image at 9.83 eV when given up, which is no result either. The search was then repeated with PET-OMat as the potential. As the potential relaxes them, without DFT, the hops that it followed to a saddle cross the crystal in the ab plane at 3.18 eV, which is at best an upper limit. That figure doesn't count as a value. Halfway along, and roughly relaxed by the potential in the smaller cell, one hop whose saddle wasn't reached lies at 1.32 eV. The search broke down there, so that is no result. Its band had its highest image at 4.04 eV when given up, which is no result either. Every barrier, place, length and energy here, but the perfect crystal's, comes from structures that the learned potential relaxed and DFT didn't. Fixed settings of the search for hops, unless a run says otherwise: BFGS relaxes the defect's forms to 0.015 eV/Å or for 150 steps, whichever comes first. A band starts with 5 to 9 images between its ends, and has springs of 1 eV/Å² and the improved tangent. FIRE moves it to 0.3 eV/Å or for 25 steps, and then, with its top image climbing and looser limits for the others, to 0.04 eV/Å or for 80 steps. A band that passes a resting place is split there. A top image that hasn't settled is then moved on its own, by BFGS. A hop is given up if its ends relax to other places, if over 0.12 eV/Å is left on its top image, or if an atom jumps over 2.2 Å between images. In a larger cell BFGS relaxes each form and saddle to 0.01 eV/Å or for 110 steps, with a saddle kept from moving along its band. Any band still running 120 minutes into the search is stopped, and so is any relaxation at 180 minutes. Within one search, any second potential only recalculates the energies, with no atom moved, and its figures aren't given here.", "In hindsight, the atoms don't move in step in the hop whose moves are 2.93 and 2.72 Å, though they're said to move together. At the top of its path, at least one of them has under a third of the fastest one's pace, for the length of its move.", "The remaining notes are on the crystal's structure and ground state.", "Another structure of this formula, a measured one (COD 1532798) in space group P6_3mc, lies 27 meV per atom below the crystal."]}, "run_times": {"this_calculation": ["The learned potential PET-MAD, relaxations and nudged elastic bands for an interstitial's hops (73 atoms, at least 8 paths, minima and saddles relaxed again with 217 atoms): 2.1 h on 16 vCPUs (AMD EPYC).", "The learned potential PET-OMat, relaxations and nudged elastic bands for an interstitial's hops (73 atoms, at least 1 path, minima and saddles relaxed again with 217 atoms): 78 min on 16 vCPUs (AMD EPYC).", "Together these used 54 vCPU-hours."]}}